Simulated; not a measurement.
{"formula": "C2H4N12", "space_group": "P2_1/c", "property": "Bader charges", "method": {"name": "r²SCAN+rVV10, with Bader's analysis of the density", "program": "our DFT code", "known_error": "In our tests on over 100 crystals, our DFT code's and VASP's mean charges of an element differed by 0.01 e in the median, and by about 0.3 e at most, in perchlorates, where our DFT code's match a calculation with all the electrons."}, "notes": ["Sites are numbered by element in the order of the structure's list, and are given only where an element's atoms differ by 0.05 e or more.", "A Bader charge is not an oxidation state: in a salt it's usually smaller, and in an alloy it also counts how the atoms share the space.", "Our own script averages the atoms' charges, and gives any maximum of the density on a bond between two like atoms of a non-metal or metalloid to those atoms.", "The remaining notes are on the crystal's structure and ground state.", "In a crystal of molecules, the gap in r²SCAN+rVV10 was typically 35 to 45% narrower than by G₀W₀ in our tests."], "structure": {"cell": {"a": 6.352, "b": 5.583, "c": 12.407, "beta": 121.6}, "sites": [["C", "4e", 0.1602, 0.2495, 0.0848], ["H", "4e", 0.0687, 0.027, 0.789], ["H", "4e", 0.2731, 0.2488, 0.3519], ["N", "4e", 0.0161, 0.0475, 0.0499], ["N", "4e", 0.1275, 0.1831, 0.7699], ["N", "4e", 0.2088, 0.1282, 0.6893], ["N", "4e", 0.2712, 0.1398, 0.5332], ["N", "4e", 0.3496, 0.5585, 0.2024], ["N", "4e", 0.3847, 0.549, 0.1074]], "relaxed_in": "r²SCAN+rVV10", "starting_structure": "a measured one from the Crystallography Open Database"}, "values": {"mean_charges_e": {"C": 1.53, "H": 0.47, "N": -0.41}, "charges_of_unlike_sites_e": {"N1": -0.48, "N2": -0.7, "N3": -0.48, "N4": -0.65, "N5": -0.07, "N6": -0.09}, "mean_basin_volumes_Å3": {"C": 5.2, "H": 3.0, "N": 13.0}}, "ground_state": {"method": "r²SCAN+rVV10", "program": "our DFT code", "energy_above_hull_meV_per_atom": 494, "magnetic_order": "none"}, "notes_on_the_results": {"notes": ["The basins leave out 5% of the cell, where the density is under 0.001 electrons per bohr³."]}, "run_times": {"this_property": ["Our DFT code, r²SCAN+rVV10 single point with Bader charges (36 atoms, 96 k-points): 20 s on 16 vCPUs (AMD EPYC)."]}}